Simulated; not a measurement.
{"formula": "LaCu3Ni4O12", "space_group": "Im-3", "property": "relaxed structure and formation energy", "method": {"name": "r²SCAN+U (U = 2.4 eV on Ni)", "program": "dft", "known_error": "On oxides and halides with a U in our tests, it missed measured formation enthalpies by 0.03 eV per atom and volumes by 1% on average. Its competing phases and elements may have used any of our builds. Put on one zero, their energies agreed within 0.13 meV per atom in nine of ten, but about one magnetic run in fifty ended in another state."}, "notes": ["A learned potential took the relaxation's first steps, and DFT finished it. No distortion of lower symmetry was looked for, except any that an order of spins or orbitals brings, so the crystal may be unstable against one.", "The hull is built from a list of measured and predicted phases of these elements, in the same method. Most of those were relaxed by a learned potential and then loosely by DFT, which in a few left the potential's cell as it was.", "The energies of the metals with a U, and of O₂, F₂ and Cl₂, each have a shift that is fitted to measured formation enthalpies.", "The states at the Fermi level are averaged over about 0.1 eV.", "The formation energy is relative to double hcp La, fcc Cu, Ni's fitted energy and O₂'s fitted energy.", "Our list of phases has no other structure of this formula, so none was compared.", "r²SCAN binds monovalent Cu in oxides too weakly against divalent Cu and the metal, by about 0.1 eV for each Cu atom in our test against measurement. So it makes Cu₂O unstable against CuO and Cu, though the real one is stable.", "r²SCAN+U can choose the wrong magnetic order, or give one to a crystal that really has none."], "caution": "Some of these results are doubtful; see the notes after them.", "structure": {"cell": {"a": 7.254}, "sites": [["La", "2a", 0, 0, 0], ["Cu", "6b", 0, 0.5, 0.5], ["Ni", "8c", 0.25, 0.25, 0.25], ["O", "24g", 0, 0.1734, 0.313]], "relaxed_in": "r²SCAN+U (U = 2.4 eV on Ni)", "before_relaxation": {"source": "a calculated one from the Alexandria database", "space_group": "Im-3", "cell": {"a": 7.353}, "sites": [["La", "2a", 0, 0, 0], ["Cu", "6b", 0, 0.5, 0.5], ["Ni", "8c", 0.25, 0.25, 0.25], ["O", "24g", 0, 0.1715, 0.3122]]}}, "values": {"formation_energy_eV_per_atom": -1.268, "energy_above_hull_meV_per_atom": 0, "band_gap_eV": 0.0, "states_at_fermi_level_per_eV_per_atom": 0.17, "unenhanced_sommerfeld_coefficient_mJ_per_K2_per_mol_of_atoms": 0.4, "density_g_per_cm3": 6.58, "volume_Å3_per_atom": 9.54, "magnetic_order": "ferromagnetic", "kind_of_order_is_decided_in_this_method": true, "net_moment_μB_per_formula_unit": 4.0, "dimensions_of_bonding": 3, "is_polar": false, "nearest_neighbours_Å": {"Cu–O": 1.85, "Ni–O": 1.95, "La–O": 2.6}, "neighbours": {"La": "12 O at 2.60 Å [LaO₁₂ icosahedron]", "Cu": "4 O at 1.85 Å [CuO₄ square, angles 86 to 94°]", "Ni": "6 O at 1.95 Å [NiO₆ octahedron]", "O": "1 Cu at 1.85 Å, 2 Ni at 1.95 Å and 1 La at 2.60 Å"}, "shortest_distances_of_other_pairs_Å": {"La–Ni": 3.14, "Cu–Ni": 3.14, "La–Cu": 3.63, "Cu–Cu": 3.63, "Ni–Ni": 3.63}, "lowest_mixture_of_other_formulas": [{"formula": "Ni7O8", "space_group": "Fm-3m", "share_of_atoms": 0.429, "formation_energy_eV_per_atom": -1.166, "structure_is_from": "our own calculations"}, {"formula": "LaCu7O12", "space_group": "Im-3", "share_of_atoms": 0.333, "formation_energy_eV_per_atom": -1.125, "structure_is_by_analogy": true}, {"formula": "LaCuO3", "space_group": "R-3c", "share_of_atoms": 0.167, "formation_energy_eV_per_atom": -2.355, "structure_is_from": "the Materials Project"}, {"formula": "O2", "share_of_atoms": 0.071}], "energy_above_that_mixture_meV_per_atom": -1}, "notes_on_the_results": {"notes": ["Through its 12 O, La shares faces with 8 Ni, and edges with 6 Cu. Through its 4 O, Cu shares edges with 2 La, and corners with 8 Ni. Through its 6 O, Ni shares faces with 2 La, and corners with 6 Cu and 6 Ni (Ni–O–Ni 137°).", "The relaxed crystal is itself among the listed phases, one from Alexandria.", "The Ni ions lie on a symmetry axis and, by a rough count from the net moment, may have their d level partly filled, and no run started from a Jahn–Teller distortion that alternates from ion to ion. So r²SCAN+U could have missed a gap that needs such a distortion, or an order of the orbitals or charges.", "Occupations of the d shells' natural orbitals, out of 1 for each spin, with U = 2.4 eV on Ni: Ni, majority 0.99 × 3, 0.85 × 2 and minority 0.99 × 3, 0.25 × 2.", "The electrons with a U may settle in several states, and this is the lowest that a search found in this cell.", "The crystal comes out as a metal with its U, which suits insulators: a U favours moments, and an order of charges or orbitals that would open a gap can be missed."]}, "run_times": {"relaxation_and_ground_state": ["The learned potential PET-OMat, first guess at the structure, which DFT may not use (20 atoms): 11 s on 4 vCPUs (AMD EPYC).", "r²SCAN+U single point, 22 runs (20 atoms): from 9 s (3×3×3 k-mesh, spin-polarised, light settings) to 71 s (4×4×4 k-mesh, spin-polarised) on 4 vCPUs (AMD EPYC), summing to 10 min.", "r²SCAN+U single point, 13 runs (spin-polarised): from 16 s (20 atoms, 8×8×8 k-mesh) to 3.6 min (80 atoms, 128 k-points) on 16 vCPUs, summing to 14 min.", "r²SCAN+U search for the lowest filling of the orbitals, 3 runs (20 atoms, 3×3×3 k-mesh, spin-polarised, light settings): 13 to 33 s each on 4 vCPUs (AMD EPYC), summing to 77 s.", "r²SCAN+U relaxation, 6 runs (spin-polarised): from 17 s (20 atoms, 6×6×6 k-mesh, 6 steps) to 4.4 min (40 atoms, 256 k-points, 4 steps) on 16 vCPUs (AMD EPYC), summing to 12 min.", "r²SCAN+U single point with band energies, 2 runs (20 atoms, 8×8×8 k-mesh, spin-polarised): 15 s (bands at 12 k-points) and 23 s (bands at 90 k-points) on 16 vCPUs (AMD EPYC).", "Together these used 7.9 vCPU-hours."]}}